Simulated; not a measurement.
{"formula": "CsRb4CuO2Se", "space_group": "P4/mmm", "property": "Bader charges", "method": {"name": "r²SCAN+rVV10, with Bader's analysis of the density", "program": "our DFT code", "known_error": "In our tests on over 100 crystals, our DFT code's and VASP's mean charges of an element differed by 0.01 e in the median, and by about 0.3 e at most, in perchlorates, where our DFT code's match a calculation with all the electrons."}, "notes": ["A Bader charge is not an oxidation state: in a salt it's usually smaller, and in an alloy it also counts how the atoms share the space.", "Our own script averages the atoms' charges, and gives any maximum of the density on a bond between two like atoms of a non-metal or metalloid to those atoms.", "The remaining notes are on the crystal's structure and ground state.", "r²SCAN binds monovalent Cu in oxides too weakly against divalent Cu and the metal, by about 0.1 eV for each Cu atom in our test against measurement. So it makes Cu₂O unstable against CuO and Cu, though the real one is stable.", "r²SCAN+rVV10 puts Cu's and Ag's filled d levels too high, so such a compound's gap is typically 0.6 to 1.1 eV too narrow, and can close."], "structure": {"cell": {"a": 5.523, "c": 9.311}, "sites": [["Cs", "1a", 0, 0, 0], ["Rb", "4i", 0, 0.5, 0.2612], ["Cu", "1b", 0, 0, 0.5], ["O", "2g", 0, 0, 0.309], ["Se", "1c", 0.5, 0.5, 0]], "relaxed_in": "r²SCAN+rVV10", "starting_structure": "a calculated one from the Open Quantum Materials Database"}, "values": {"mean_charges_e": {"Cs": 0.76, "Rb": 0.78, "Cu": 0.3, "O": -1.33, "Se": -1.5}, "mean_basin_volumes_Å3": {"Cs": 34.2, "Rb": 29.3, "Cu": 30.0, "O": 17.2, "Se": 51.0}}, "ground_state": {"method": "r²SCAN+rVV10", "program": "our DFT code", "energy_above_hull_meV_per_atom": 5, "magnetic_order": "none"}, "notes_on_the_results": {"notes": ["The basins leave out 6% of the cell, where the density is under 0.001 electrons per bohr³."]}, "run_times": {"this_property": ["Our DFT code, r²SCAN+rVV10 single point with Bader charges (9 atoms, 128 k-points): 26 s on 4 vCPUs (Intel Xeon)."]}}